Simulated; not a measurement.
{"formula": "Sb2S3", "space_group": "Pnma", "property": "surface energy and band edges", "of": {"face": "(2 0 1)", "terminations": ["2 Sb, with 2 S at 0.23 Å, 2 S at 0.38 Å, S (out of SbS) at 0.84 Å, Sb (out of SbS) at 1.94 Å, Sb at 2.22 Å, half a plane of S at 2.33 Å and 2 S at 2.47 Å beneath it as cut", "half a plane of S, with S (out of SbS) at 0.45 Å, Sb (out of SbS) at 1.55 Å, Sb at 1.83 Å and S at 3.39 Å beneath it as cut"]}, "method": {"name": "r²SCAN+rVV10 on a slab, with HSE06 for the band edges that are marked so", "program": "our DFT code", "known_error": "In our tests on ten faces, ionisation energies were on average 0.4 eV off in HSE06 and 0.8 in r²SCAN, and up to 1.1 and 1.7 too low (MgO), and seven faces' affinities 0.3 and 0.4 eV off on average, and up to 0.9 and 1.2; the surface energy is untested."}, "notes": ["Layers, chains or molecules can stay where the learned potential left them, with forces under the limit, so the outer atoms' moves are unsure.", "The cut isn't flat, but goes round some atoms.", "The cut breaks only long contacts, 4.1 Sb–S (3.16 Å) per nm², for the two new faces together.", "The slab's two sides differ, so its energy and stress are their means, and any pair of numbers is in the order of the terminations.", "The slab is bare and stoichiometric. A learned potential (PET-OMat) chose its cut and starting positions, from which r²SCAN+rVV10 relaxed it, with its middle held. A reconstruction may have been missed.", "The values leave out spin–orbit coupling.", "The remaining notes are on the crystal's structure and ground state.", "The gap in r²SCAN+rVV10 is typically 20 to 30% too narrow, by our tests."], "caution": "The crystal's structure or ground state is in some doubt; see the notes after the results.", "structure": {"cell": {"a": 11.479, "b": 3.842, "c": 11.214}, "sites": [["Sb", "4c", 0.0289, 0.25, 0.1732], ["Sb", "4c", 0.3526, 0.25, 0.965], ["S", "4c", 0.0496, 0.25, 0.6223], ["S", "4c", 0.2046, 0.25, 0.3091], ["S", "4c", 0.376, 0.25, 0.5608]], "relaxed_in": "r²SCAN+rVV10", "starting_structure": "a measured one from the Crystallography Open Database", "slab": {"atoms": 80, "thickness_A": 20.4, "surface_cell": {"a": 3.84, "b": 25.2, "gamma": 90.0}}}, "values": {"mean_surface_energy_J_per_m2": 0.29, "ionisation_energy_eV": [5.77, 5.9], "electron_affinity_eV": [4.3, 4.43], "ionisation_energy_hse06_eV": [5.97, 6.09], "electron_affinity_hse06_eV": [4.14, 4.27], "mean_tensile_surface_stress_averaged_over_directions_N_per_m": 0.1, "outer_atoms_move_out_from_slab_middle_A": [{"Sb": -0.06}, {"S": -0.27}]}, "ground_state": {"method": "r²SCAN+rVV10", "program": "our DFT code", "energy_above_hull_meV_per_atom": 0, "magnetic_order": "none"}, "notes_on_the_results": {"notes": ["Another cut of this face gives 0.3 J/m².", "The remaining notes are on the crystal's structure and ground state.", "Only estimates put some other structures of this formula higher, so one may still be lower. They rest partly on a stored DFT result in ABINIT's r²SCAN, shifted by a fit to the scale of our DFT code's r²SCAN+rVV10, and partly on a structure that a learned potential relaxed, and DFT didn't."]}, "run_times": {"this_property": ["The learned potential PET-OMat, first guess at the structure, which DFT may not use (20 atoms): 7 s on 4 vCPUs (Intel Xeon).", "The learned potential PET-OMat, screening and relaxations of candidate slabs, 3 runs (at most 128 atoms): from 61 s (1 face) to 7.3 min (14 faces) on 16 vCPUs (AMD EPYC), summing to 10 min.", "Our DFT code, r²SCAN+rVV10 relaxation in a fixed cell, 8 runs (cell with vacuum): from 54 s (20 atoms, 10 k-points, 5 steps) to 19 min (80 atoms, 5 k-points, 9 steps) on 16 vCPUs (AMD EPYC), summing to 60 min.", "Our DFT code, r²SCAN+rVV10 single point, 5 runs (20 atoms): from 21 s (36 k-points) to 51 s (12 k-points, cell with vacuum) on 4 vCPUs (AMD EPYC), summing to 2.9 min.", "Our DFT code, r²SCAN+rVV10 single point, 11 runs (cell with vacuum): from 37 s (40 atoms, 12 k-points) to 2.2 min (80 atoms, 6 k-points) on 16 vCPUs, summing to 15 min.", "Our DFT code, r²SCAN+rVV10 single point with band energies, 4 runs (cell with vacuum): from 2.2 min (40 atoms, 12 k-points, bands at 21 k-points) to 9.9 min (80 atoms, 6 k-points, bands at 15 k-points) on 16 vCPUs (AMD EPYC), summing to 20 min.", "Our DFT code, r²SCAN+rVV10 single point with band energies, 2 runs (20 atoms, bands at 1 k-point): 34 s (24 k-points) and 36 s (32 k-points) on 4 vCPUs (AMD EPYC).", "Our DFT code, HSE06 single point with band energies (20 atoms, 32 k-points, bands at 1 k-point): 2.9 min on 32 vCPUs (AMD EPYC).", "Our DFT code, HSE06 single point, 3 runs (cell with vacuum): from 3.2 min (20 atoms, 8 k-points) to 80 min (60 atoms, 4 k-points) on 16 vCPUs, summing to 1.7 h.", "Our DFT code, HSE06 single point (60 atoms, 4 k-points, cell with vacuum): 14 min on 32 vCPUs (AMD EPYC).", "Together these used 64 vCPU-hours.", "These runs were for 4 cuts of its faces together."]}}